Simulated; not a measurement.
{"formula": "Cs2RbScF6", "space_group": "Fm-3m", "property": "spin–orbit splittings at the band edges", "method": {"name": "r²SCAN with spin–orbit coupling", "program": "dft", "known_error": "In our tests on 11 semiconductors with no atom heavier than tellurium, r²SCAN's split-off energies were typically 5% under the measured ones (in Carrier and Wei, arXiv:cond-mat/0403409), while its gaps are usually too narrow, and its spin splittings have had only one test against measurement (Sakano et al., arXiv:1205.3005)."}, "notes": ["The bands, and so the gap, were made self-consistent with spin–orbit coupling, with no atom moved.", "The crystal has an inversion, which with time reversal keeps every level twofold, so no band's spins are split.", "The remaining notes are on the crystal's structure and ground state.", "The gap of a halide in r²SCAN is typically 25 to 35% too narrow, by our tests."], "structure": {"cell": {"a": 9.372}, "sites": [["Cs", "8c", 0.25, 0.25, 0.25], ["Rb", "4a", 0, 0, 0], ["Sc", "4b", 0.5, 0.5, 0.5], ["F", "24e", 0.2847, 0, 0]], "relaxed_in": "r²SCAN", "starting_structure": "a calculated one from the Materials Project"}, "values": {"r²SCAN_gap_without_the_coupling_eV": 7.61, "r²SCAN_gap_with_the_coupling_eV": 7.6, "valence_top_at": "Γ", "conduction_bottom_at": "Γ", "valence_spin_splitting_meV": 0, "valence_spin_splitting_coefficient_α_eV_Å": 0, "conduction_spin_splitting_meV": 0, "conduction_spin_splitting_coefficient_α_eV_Å": 0}, "ground_state": {"method": "r²SCAN", "program": "dft", "energy_above_hull_meV_per_atom": 0, "magnetic_order": "none"}, "notes_on_the_results": {"notes": ["Without the coupling, the valence edge at Γ is a threefold level. With it, the second pair of levels there lies under 1 meV lower than the first, and the third 31 meV lower. The closest fit to one threefold level has a split-off energy of 31 meV. That doesn't count as a value, since without the coupling another level lies only 142 meV beyond it, and may be among those pairs.", "Without the coupling, the conduction edge isn't a threefold level that lies clear of the other bands, so it gets no split-off energy."]}, "run_times": {"this_property": ["r²SCAN+SOC single point with band energies (10 atoms, 4×4×4 k-mesh, with a search for the band edges over many further k-points): 6 s on 16 vCPUs (AMD EPYC)."]}}